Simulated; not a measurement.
{"formula": "SrAu3", "space_group": "Pmmm", "property": "Mössbauer parameters", "of": {"nucleus": "197Au"}, "method": {"name": "r²SCAN", "program": "dft", "known_error": "Those of linear gold(I) were 11 to 38% too small, and those of square-planar gold(III) up to 1.9 mm/s off, most of all where the measured one is near zero."}, "notes": ["Spin–orbit coupling is left out, which can move the gradients at and beside Au. In our tests it moved some heavy elements' by next to nothing, and Bi's in Bi₂Se₃ by over half.", "Where the asymmetry is near 1, the signs and Vzz's axis say little.", "The line was fitted to shifts from −1.47 to +2.45 mm/s, so one outside that range may be further off."], "values": {"sites": {"Au1": {"isomer_shift_mm_per_s": null, "quadrupole_splitting_mm_per_s": -3.37, "Vzz_1e21_V_per_m2": -29.8, "asymmetry": 0.65, "Vzz_axis": "along b"}, "Au2": {"isomer_shift_mm_per_s": null, "quadrupole_splitting_mm_per_s": 3.77, "Vzz_1e21_V_per_m2": 32.1, "asymmetry": 0.83, "Vzz_axis": "along a"}}}, "structure": {"cell": {"a": 3.892, "b": 4.754, "c": 5.402}, "sites": [["Sr", "1a", 0, 0, 0], ["Au", "1d", 0.5, 0, 0.5], ["Au", "2t", 0.5, 0.5, 0.2466]], "relaxed_in": "r²SCAN", "starting_structure": "a calculated one from the Alexandria database"}, "ground_state": {"method": "r²SCAN", "program": "dft", "energy_above_hull_meV_per_atom": 54, "magnetic_order": "none"}, "notes_on_the_results": {"notes": ["The parameters are for atoms at rest. Velocities are for the γ ray of 77.3 keV. The splitting has the sign of eQVzz, for the ground level's tabulated quadrupole moment Q of +547 mb (Stone, IAEA, INDC(NDS)-0833, 2021). A site's number counts its element's sites in the structure's order.", "At Au1 the isomer shift comes out as +4.61 mm/s.", "At Au2 the isomer shift comes out as +3.95 mm/s.", "By Löwdin's projections in the DFT code, Au1's d orbitals hold 9.75 electrons, and dxy + dx²−y² − (dxz + dyz)/2 − dz² is +0.03, with z along the axis of Vzz; Au2's d orbitals hold 9.72 electrons, and dxy + dx²−y² − (dxz + dyz)/2 − dz² is −0.07, with z along the axis of Vzz. These counts move charge from anions to cations, so they compare only between sites with like neighbours, and to about 0.03 electron. A positive imbalance makes Vzz more positive, but uneven p orbitals, which aren't counted, often outweigh it.", "The isomer shift is against a source in Pt, from the density at the nucleus by a straight line that is fitted to the measured shifts of 12 sites. It misses those by nearly a fifth of their range, so the shift isn't given as a value.", "The remaining notes are on the crystal's structure and ground state.", "Another structure of this formula, one from Alexandria in space group Pnma, lies 24 meV per atom below the crystal."]}, "run_times": {"this_property": ["r²SCAN single point with electric field gradients (4 atoms, 9,996 k-points): 77 s on 4 vCPUs (Intel Xeon).", "r²SCAN single point with electric field gradients on a coarser k-mesh as a check (4 atoms, 3,960 k-points): 56 s on 4 vCPUs (Intel Xeon).", "r²SCAN single point (4 atoms, 2,160 k-points): 49 s on 4 vCPUs (Intel Xeon).", "Together these used 12 vCPU-minutes."]}}